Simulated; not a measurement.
{"formula": "PtIrTe6", "space_group": "R-3", "property": "plasma frequency and Fermi velocity", "method": {"name": "r²SCAN+rVV10", "program": "The DFT code and BoltzTraP2 26.3.1", "known_error": "In our tests on 28 metals, its plasma frequencies missed the measured ones by 13% in the median and were mostly too high, most of all in the magnets Fe and FeSn, at 1.7 and 2.6 times the measured."}, "notes": ["BoltzTraP2 interpolated the bands from 464 irreducible k-points. The sums over the Fermi surface are at 300 K, without spin–orbit coupling. The plasma frequency is Drude's, unscreened. All electrons are taken to have one mean free path λ, which isn't calculated. Correlations that make electrons heavier are left out."], "values": {"plasma_frequency_eV": 3.65, "rms_fermi_velocity_1e5_m_per_s": 6.04, "resistivity_times_mean_free_path_1e-16_ohm_m2": 23.6, "lowest_plasma_frequency_eV": 2.82, "highest_plasma_frequency_eV": 4.89, "resistivity_times_mean_free_path_along_best_axis_1e-16_ohm_m2": 13.9, "resistivity_times_mean_free_path_along_worst_axis_1e-16_ohm_m2": 36.3}, "structure": {"cell": {"a": 6.579, "c": 16.162}, "sites": [["Pt", "3a", 0, 0, 0], ["Ir", "3b", 0, 0, 0.5], ["Te", "18f", 0.0055, 0.3029, 0.2499]], "relaxed_in": "r²SCAN+rVV10", "starting_structure": "a calculated one from the Alexandria database"}, "ground_state": {"method": "r²SCAN+rVV10", "program": "dft", "energy_above_hull_meV_per_atom": 85, "magnetic_order": "none"}, "notes_on_the_results": {"notes": ["The plasma frequency is 2.82 eV in the ab plane and 4.89 along c, with a root mean square of 3.65. On their own k-mesh, these sums have 0.35 states per eV and atom at the Fermi level.", "The resistivity times λ is 36.3 × 10⁻¹⁶ Ω m² in the ab plane and 13.9 along c, with a harmonic mean of 23.6."]}, "run_times": {"this_property": ["r²SCAN+rVV10 single point with band energies, 5 runs (8 atoms, 6×6×6 k-mesh): from 8 s (bands at 60 k-points) to 20 s (bands at 320 k-points) on 16 vCPUs, summing to 75 s.", "BoltzTraP2, band interpolation and Boltzmann transport, 3 runs (8 atoms, 5 bands): from 4 s (60 irreducible k-points) to 6 s (464 irreducible k-points) on 4 vCPUs (AMD EPYC), summing to 16 s.", "Together these used 21 vCPU-minutes."]}}